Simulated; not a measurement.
{"material": "amorphous Ge₂₁Sn₁₂Se₆₇", "nominal_atomic_percent": {"Ge": 21.0, "Se": 67.0, "Sn": 12.0}, "how_its_cells_were_made": "A learned potential (a NEP) cooled 6 melts of about 100 atoms (starting temperature 1200 K) at 0.7 K/ps, under 0.3 GPa, and another, PET-MAD, annealed them. VASP, in r²SCAN+rVV10 without spin, then relaxed each glass's atoms and volume at 0 K. The melts were cooled under a load, which was chosen to bring six trial glasses near their measured densities. So fast a quench leaves more disorder than a real glass has, and the composition may really crystallise or unmix.", "cell": "Number 5 of 6. One cell's values scatter about the glass's.", "atoms_in_the_cell": {"Ge": 21, "Se": 67, "Sn": 12}, "structure": {"method": "A learned potential's quench, last relaxed in r²SCAN+rVV10 by our DFT code.", "cubic_cell_side_angstrom": 14.454, "positions_angstrom": {"Ge": [[14.21, 12.37, 13.2], [3.6, 0.55, 2.77], [2.92, 7.24, 9.78], [4.25, 3.07, 7.33], [9.11, 1.85, 12.48], [9.42, 8.98, 14.34], [1.7, 1.29, 7.36], [13.15, 4.23, 2.14], [2.5, 5.31, 12.13], [6.93, 14.04, 11.0], [12.27, 7.55, 8.15], [9.92, 5.6, 8.52], [10.03, 0.1, 4.6], [3.62, 8.26, 1.54], [5.1, 3.85, 3.91], [7.7, 11.07, 9.39], [5.59, 6.86, 4.29], [6.78, 13.56, 3.63], [13.51, 9.58, 5.13], [12.14, 11.14, 8.24], [10.8, 2.72, 6.15]], "Se": [[3.45, 7.65, 7.52], [6.06, 9.47, 10.05], [10.44, 7.17, 6.75], [9.46, 2.4, 4.22], [14.21, 7.82, 6.71], [12.48, 13.03, 11.72], [9.96, 0.56, 14.26], [12.81, 3.98, 5.85], [13.82, 2.46, 12.93], [7.07, 7.17, 6.06], [6.46, 13.08, 8.92], [11.48, 0.44, 6.49], [3.55, 11.67, 7.95], [8.2, 13.32, 5.49], [5.78, 2.41, 5.62], [14.35, 12.1, 8.08], [12.54, 1.98, 2.41], [3.57, 10.01, 14.35], [1.01, 4.47, 1.9], [12.25, 5.37, 4.05], [4.73, 10.8, 6.16], [12.13, 5.65, 9.54], [9.17, 7.76, 1.96], [12.19, 9.31, 9.72], [0.03, 1.46, 9.1], [5.29, 4.94, 8.22], [9.58, 11.57, 10.77], [3.61, 5.6, 4.54], [9.28, 3.44, 7.85], [10.56, 12.76, 8.98], [4.51, 6.26, 0.63], [10.37, 3.71, 11.74], [12.34, 5.76, 0.51], [11.03, 13.46, 2.81], [8.86, 0.82, 10.4], [7.12, 9.1, 13.69], [1.73, 12.9, 11.95], [3.82, 1.03, 8.48], [11.63, 10.72, 5.98], [13.86, 13.41, 0.8], [10.6, 7.82, 12.62], [4.31, 2.72, 2.01], [7.41, 0.92, 2.27], [12.75, 9.16, 2.98], [1.5, 7.94, 2.41], [1.46, 5.41, 9.96], [2.08, 9.38, 10.47], [4.56, 13.66, 4.46], [7.01, 5.2, 3.29], [6.93, 11.79, 2.03], [1.35, 0.87, 3.58], [5.36, 1.29, 11.51], [1.19, 14.16, 5.61], [13.92, 10.02, 13.7], [5.36, 8.91, 3.11], [3.09, 3.24, 12.89], [7.8, 4.92, 14.05], [1.24, 6.5, 13.74], [8.49, 10.25, 7.38], [10.47, 11.02, 0.25], [7.03, 12.49, 12.78], [2.03, 3.46, 6.49], [6.68, 1.92, 13.34], [8.19, 6.65, 9.71], [4.48, 6.71, 11.55], [3.76, 13.99, 0.59], [1.14, 10.68, 5.05]], "Sn": [[1.7, 8.88, 12.98], [12.47, 1.07, 0.03], [1.36, 2.29, 0.33], [9.69, 11.11, 2.82], [1.77, 9.82, 7.47], [6.35, 13.89, 0.4], [6.18, 9.08, 7.5], [6.53, 4.68, 10.59], [14.44, 13.61, 10.19], [6.96, 7.05, 0.79], [0.55, 10.39, 2.02], [10.21, 5.5, 13.6]]}}, "density": {"method": "The volume that VASP's r²SCAN+rVV10 gave after the learned potential's quench.", "known_error": "It was about 4% under the measured density in 32 chalcogenide glasses and films.", "g_per_cm3": 4.53}, "thermal_conductivity": {"method": "Calculated by the harmonic theory of Allen and Feldman, in r²SCAN+rVV10 without spin, by our plane-wave PAW DFT code. That relaxed the cell's atoms again at its volume, to 0.003 eV/Å, and found its force constants by perturbation theory, at 300 eV and Γ. They were interpolated to 4×4×4 wavevectors. The long-ranged forces of the Born charges are left out in this cell, where the filled and empty levels at that k-point, which may be a defect's, lie within 0.5 eV, and the levels there are smeared by 0.05 eV. A mode's diffusivity sums its couplings to the others by the heat flux, and we gave that sum's delta function a Gaussian's standard deviation of 0.39 meV, which is four spacings of the lower half of the modes. The modes have Bose–Einstein statistics, and the structure is frozen at every temperature. Anharmonicity, the long free paths of sound waves, any electrons' heat and a film's interfaces are left out.", "known_error": "It usually reads low, and it failed its check on changes. For about 35 chalcogenide glasses and films at room temperature, it gave a median of about 0.75 of the measured value, and 0.6 to 1.15 for eight in ten. Most bulk selenides read about 0.7, as did Ge₂Sb₂Te₅, the best-measured film, while one laboratory's films and two Te-rich glasses mostly read high. It followed the changes among bulk Ge–Ga–Se glasses, but among like tellurides it did worse than assuming none. Other temperatures are unchecked, and many such glasses soften or crystallise below 600 K.", "at_300_k_w_per_m_k": 0.14, "along_x_y_and_z_at_300_k_w_per_m_k": [0.131, 0.15, 0.139], "by_temperature_w_per_m_k": {"100 K": 0.128, "150 K": 0.135, "200 K": 0.138, "250 K": 0.139, "300 K": 0.14, "400 K": 0.141, "500 K": 0.141, "600 K": 0.142}}, "run_times": ["r²SCAN+rVV10 relaxation, perturbation theory and Allen–Feldman sums in our DFT code (100 atoms): 1,007 s on 16 vCPUs (AMD EPYC)."]}